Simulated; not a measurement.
{"formula": "RbK2GdF6", "space_group": "C2/m", "property": "magnetic ground state among collinear orders", "method": {"name": "r²SCAN", "program": "dft", "known_error": "On compounds whose moments are Gd's in our tests, it told rightly whether a magnet has a net moment or is an antiferromagnet in 74 of 88, and gave a net moment to 14 of the 68 antiferromagnets. Its competing phases and elements may have used any of our builds. Put on one zero, their energies agreed within 0.13 meV per atom in nine of ten, but about one magnetic run in fifty ended in another state."}, "notes": ["The moments are spins alone, and a site's is that within a sphere whose radius is about 0.4 of its atom's shortest bond.", "The gap of a halide in r²SCAN is typically 25 to 35% too narrow, by our tests."], "caution": "Some of these results are doubtful; see the notes after them.", "values": {"magnetic_order": "ferromagnetic", "kind_of_order_is_decided_in_this_method": false, "net_moment_μB_per_formula_unit": 7.0, "magnetisation_T": 0.4, "site_moments_μB": {"Gd": 6.84}}, "structure": {"cell": {"a": 11.291, "b": 6.633, "c": 6.584, "beta": 123.82}, "sites": [["Rb", "2a", 0, 0, 0], ["K", "4i", 0.2471, 0, 0.7111], ["Gd", "2d", 0, 0.5, 0.5], ["F", "4i", 0.2898, 0, 0.143], ["F", "8j", 0.0833, 0.2686, 0.3672]], "relaxed_in": "r²SCAN", "starting_structure": "a calculated one from the Open Quantum Materials Database"}, "ground_state": {"method": "r²SCAN", "program": "dft", "energy_above_hull_meV_per_atom": 54}, "notes_on_the_results": {"notes": ["The lowest orders that were compared lie within 1 meV per magnetic atom of each other, so in this method the crystal would order only below about 10 K, if at all, unless other pairs of spins couple more strongly.", "The magnetic order is undecided, since the lowest states are too close to rank with confidence. One of them has opposed spins and no net moment, and the values are for another.", "This is the lowest state found from six collinear starts. With the full k-points, and relaxed only where that promised a gain, the best other state, in which the share of Gd–Gd pairs that are opposed is none at 6.55 Å and all at 6.58 Å, lies within 0.1 meV per Gd of it. The gap depends on the order: in r²SCAN and on the same k-points, another state, with opposed spins and no net moment, has a gap that is 0.06 eV wider."]}}